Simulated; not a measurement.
{"formula": "Rb2HgNp3O12", "space_group": "C2/m", "property": "magnetic ground state among collinear orders", "method": {"name": "r²SCAN", "program": "dft", "known_error": "On compounds of Ce, Yb and the actinides in our tests, it told rightly whether a magnet has a net moment or is an antiferromagnet in 29 of 41, and gave moments to 30 of 43 that have no magnetic order."}, "notes": ["The moments are spins alone, and a site's is that within a sphere whose radius is about 0.4 of its atom's shortest bond.", "A label such as Np1 counts that element's sites, in the structure's order.", "The values with spin–orbit coupling rest on a further run, with no atom moved and the spins started along c. All the others leave it out. A small change in an actinide's spin doesn't show that the coupling matters little.", "A partly filled 5f shell has several states in r²SCAN, and a calculation can end in one that is up to 0.1 eV per atom above the lowest, with another gap and another ranking of the magnetic orders. An order of the 5f electrons can distort a crystal far more here than it really does: in our tests it strained a cubic one by 3.5%.", "The moments on neptunium are the spins alone, without the orbital moment, which opposes the spin and is usually as large or larger. The real moments on neptunium, and their order, may be quite different, or they may vanish.", "r²SCAN puts the filled 5f levels of neptunium too high and the empty ones too low, so the real gap may be much wider than r²SCAN's, as it was by 1.5 to 2 eV in our tests of three dioxides.", "With spin–orbit coupling a gap in r²SCAN is usually too narrow, so it needn't be nearer the real one than the gap without."], "caution": "Some of these results are doubtful; see the notes after them.", "values": {"magnetic_order": "ferromagnetic", "kind_of_order_is_decided_in_this_method": false, "net_moment_μB_per_formula_unit": 1.0, "magnetisation_T": 0.036, "site_moments_μB": {"Np1": 1.01, "O3": -0.03, "O1": -0.04}, "with_spin_orbit": {"sizes_of_spin_moments_μB": {"Np": {"from": 0.01, "to": 0.93}}, "net_spin_moment_μB_per_formula_unit": 0.95}, "without_it_on_the_same_k_points": {"sizes_of_spin_moments_μB": {"Np": {"from": 0.01, "to": 1.01}}, "net_spin_moment_μB_per_formula_unit": 1.0}, "list_of_orders": [{"order": "parallel spins", "energy_meV_per_magnetic_atom": 0}, {"order": "spins opposed in none of the Np1–Np1 pairs at 7.34 Å and half at 7.57 Å", "energy_meV_per_magnetic_atom": 0.2}, {"order": "spins opposed in all of the Np1–Np1 pairs at 7.34 Å and all at 7.57 Å", "energy_meV_per_magnetic_atom": 0.2}, {"order": "spins opposed in none of the Np1–Np1 pairs at 7.34 Å and all at 7.57 Å", "energy_meV_per_magnetic_atom": 0.3}]}, "structure": {"cell": {"a": 12.923, "b": 7.907, "c": 7.336, "beta": 120.52}, "sites": [["Rb", "4i", 0.358, 0, 0.5905], ["Hg", "2a", 0, 0, 0], ["Np", "2c", 0, 0, 0.5], ["Np", "4e", 0.25, 0.25, 0], ["O", "4i", 0.0755, 0, 0.3162], ["O", "4i", 0.2485, 0, 0.1035], ["O", "8j", 0.121, 0.188, 0.6802], ["O", "8j", 0.1315, 0.3063, 0.0502]], "relaxed_in": "r²SCAN", "starting_structure": "a calculated one from the Alexandria database"}, "ground_state": {"method": "r²SCAN", "program": "dft", "energy_above_hull_meV_per_atom": 32}, "notes_on_the_results": {"notes": ["By their coarse meshes of k-points, the list's energies can be several meV off.", "The crystal's relaxation moved far from the starting structure.", "The crystal's relaxation began in space group R-3m with 18 atoms in the primitive cell, and didn't keep that symmetry.", "The magnetic order is undecided, since the lowest states are too close to rank with confidence. One of them has opposed spins and no net moment, and the values are for another. The spins lie 7.3 Å or more apart and hardly couple, so they would be paramagnetic at all but the lowest temperatures.", "This is the lowest state found from 17 collinear starts. The list's distances and energies, per magnetic atom, are from rougher runs with fewer k-points, on one structure close to the final one. The list leaves out further states, from +0.5 up. The atoms that count as magnetic here are 1/3 of the Np.", "The states in the list of orders may have different fillings of the f orbitals, and much of their differences in energy may not be a coupling of the spins."]}}